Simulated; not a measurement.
{"formula": "La3Au2", "space_group": "P4/mbm", "property": "optical response and colour of a metal", "method": {"name": "r²SCAN", "program": "dft", "known_error": "In our tests on 21 metals, its reflectance near 633 nm missed the measured one by 4 percentage points in the median, but by 19 to 28 in copper, TiN and AuAl₂, and in an earlier test by 38 in VN."}, "notes": ["The spectrum is that of independent particles, without local fields or spin–orbit coupling. The free electrons' damping isn't calculated, but taken as 0.1 eV. The transitions between bands are smeared by 0.1 eV, and their lifetimes, which would smooth peaks and dips, are left out.", "A reflectance is a flat surface's at normal incidence, and the colour is that of its mirror reflection in daylight. They and ε are means over polarisations. The film is free-standing and has that mean ε, and the sunlight is AM1.5G. The sphere is far smaller than the wavelength, and a value for a range is a mean over photon energy.", "r²SCAN puts the filled d bands of Au too high, so any transitions from them begin too low, in a true metal by some tenths of an eV. r²SCAN misplaces the f levels of La, so the transitions from or to them are unreliable.", "The lowest plasmon is taken as the first energy at which ε₁ rises through zero with an ε₂ under 2, or under 5 if that zero is sharp. The strongest peak of energy loss can lie far higher. Over 8 eV ε₁ often grazes zero, so the plasmon can be many eV wide, and another zero could have counted. Its energy hasn't been tested against measurement."], "values": {"unscreened_plasma_energy_of_free_electrons_eV": 2.81, "least_unscreened_plasma_energy_over_polarisations_eV": 2.73, "polarisation_of_plasmon_and_onset": "none, as they are those of the mean ε", "lowest_plasmon_eV": 11.43, "interband_onset_eV": null, "reflectance_percent": {"450 nm": 61, "550 nm": 66, "633 nm": 68, "650 nm": 68}, "permittivity_at_633_nm": {"ε1": -12, "ε2": 15}, "interband_ε2": {"0.5 eV": 105, "0.75 eV": 77, "1 eV": 51, "1.25 eV": 34, "1.5 eV": 23, "2 eV": 14, "3 eV": 3.8, "5 eV": 6.8}, "plasmonic_quality_−ε1/ε2_at_633_nm": 0.8, "colour_CIELAB": {"L*": 85, "a*": -2, "b*": 5, "C*": 5}, "sunlight_absorbed_by_an_opaque_piece_percent": 32, "daylight_through_a_10_nm_film_percent": 33, "width_of_hyperbolic_range_eV": 0.0, "absorption_of_a_small_sphere_in_water_um2_per_um3": {"400 to 700 nm": 34, "700 to 1350 nm": 4.2}, "mean_interband_ε2_from_800_to_2500_nm": 55}, "structure": {"cell": {"a": 8.526, "c": 4.024}, "sites": [["La", "2a", 0, 0, 0], ["La", "4h", 0.1638, 0.6638, 0.5], ["Au", "4g", 0.3723, 0.8723, 0]], "relaxed_in": "r²SCAN", "starting_structure": "a calculated one from the Alexandria database"}, "ground_state": {"method": "r²SCAN", "program": "dft", "energy_above_hull_meV_per_atom": 36, "magnetic_order": "none"}, "notes_on_the_results": {"notes": ["The free electrons' plasma energy is 2.81 eV (2.7 across c and 2.9 along c). The mean ε₁ first rises through zero at 3.30 eV, but with an ε₂ of 4.0 that is too damped to count as a plasmon. With such a loss a zero counts only if its width is under a fifth of its energy, and this one's width is 0.97 eV. The lowest zero that is sharp, or has little loss, is the plasmon at 11.43 eV.", "Up to 8 eV, the mean ε₂ of the transitions between bands has a local peak of 7.0 at 5.2 eV. It is already over 1 at 0.3 eV, the lowest energy that is looked at, so no onset is given. A clear window, in which it stays under 1 just above the plasmon, is looked for only where the plasmon lies under 5 eV.", "At 633 nm, depending on the polarisation, it reflects 67% across c and 71% along c, a contrast of 4 points.", "Between 0.5 and 5 eV, a small sphere of it in water absorbs with its most prominent peak at 3.01 eV, where its cross-section for each volume is 81 μm² per μm³ and ε is −3.5 + 3.4i for the polarisation that absorbs most. The sphere's plasmon needs ε₁ near −3.5 and a small ε₂.", "From 5.16 eV to 5.50 eV, ε₁ is negative for one polarisation and positive for another, and that is the widest of several such stretches. But to count as hyperbolic it has to be larger in size than ε₂ in both, and no such range is 0.05 eV wide. Within that stretch it comes nearest at 5.32 eV, where ε is 0.59 + 6.8i across c and −0.71 + 6.7i along c."]}, "run_times": {"this_property": ["r²SCAN single point with independent-particle optics (10 atoms, 275 k-points, 225 bands, k·p interpolation between the k-points): 2.7 min on 4 vCPUs (AMD EPYC)."]}}